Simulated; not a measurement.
{"formula": "CH5B9Br5Cs", "space_group": "P4/nmm", "property": "band gap under pressure", "method": {"name": "r²SCAN+rVV10, from cells of slightly less and more volume with the shape and atoms relaxed, at 0 K", "program": "dft", "known_error": "In our tests of r²SCAN on nine mostly stiff crystals without moments, the gap's dE/d ln V was on average 1.0 eV from the measured one and its dE/dP 7 meV per GPa, though a soft crystal's error per GPa can be many times that."}, "notes": ["Its molecules, chains or layers are only weakly bound to one another, so the modulus, and any slope per GPa, is rough.", "The remaining notes are on the crystal's structure and ground state.", "The gap in r²SCAN+rVV10 is typically 20 to 30% too narrow, by our tests."], "caution": "Some of these results are doubtful; see the notes after them.", "values": {"gap_slope_with_pressure_meV_per_GPa": -81.0, "gap_slope_with_log_volume_eV": 0.99, "least_direct_gap_slope_with_log_volume_eV": 1.28, "hydrostatic_bulk_modulus_GPa": 12.2}, "structure": {"origin_choice": 2, "cell": {"a": 8.376, "c": 10.393}, "sites": [["Cs", "2a", 0.75, 0.25, 0], ["B", "2c", 0.25, 0.25, 0.1943], ["B", "8i", 0.25, 0.0943, 0.4428], ["B", "8j", 0.1407, 0.1407, 0.2979], ["C", "2c", 0.25, 0.25, 0.5313], ["H", "2c", 0.25, 0.25, 0.6348], ["H", "8i", 0.25, 0.5356, 0.4875], ["Br", "2c", 0.25, 0.25, 0.0078], ["Br", "8j", 0.0134, 0.0134, 0.773]], "relaxed_in": "r²SCAN+rVV10", "starting_structure": "a measured one from the Crystallography Open Database"}, "ground_state": {"method": "r²SCAN+rVV10", "program": "dft", "energy_above_hull_meV_per_atom": 52, "band_gap_eV": 3.76, "magnetic_order": "none"}, "notes_on_the_results": {"notes": ["With 2% less and more volume (steps of 0.02 in ln V), and the shape and atoms relaxed, the pressure changes by +0.26 and −0.22 GPa, which is a bulk modulus of 12.2 GPa. Each 1% of volume changes a by 0.33% and c by 0.33%.", "The r²SCAN+rVV10 gap changes by −19 meV when squeezed and by +20 meV when stretched, so dE/d ln V is 0.99 eV and dE/dP is −81.0 meV per GPa.", "The least direct gap changes by −25 meV when squeezed and by +26 meV when stretched, so its dE/d ln V is 1.28 eV and its dE/dP is −105.3 meV per GPa.", "A slope of under 1 eV in the volume is within the method's error, so even its sign is unsure."]}, "run_times": {"this_property": ["r²SCAN+rVV10 relaxation in a fixed cell, 7 runs (42 atoms, 64 k-points): from 16 s (1 step) to 47 s (7 steps) on 16 vCPUs (AMD EPYC), summing to 3.1 min.", "r²SCAN+rVV10 single point with band energies, 3 runs (42 atoms, 3×3×3 k-mesh, bands at 21 k-points): 13 to 15 s each on 16 vCPUs (AMD EPYC), summing to 42 s.", "Together these used 61 vCPU-minutes."]}}